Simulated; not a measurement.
{"formula": "Y2ZrGe2", "space_group": "P4/mbm", "property": "relaxed structure and formation energy", "method": {"name": "r²SCAN", "program": "dft", "known_error": "On alloys and other crystals with few anions or none in our tests, it missed measured formation enthalpies by 0.05 eV per atom and volumes by 1.5% on average. Its competing phases and elements may have used any of our builds. Put on one zero, their energies agreed within 0.13 meV per atom in nine of ten, but about one magnetic run in fifty ended in another state."}, "notes": ["A learned potential took the relaxation's first steps, and DFT finished it. No distortion of lower symmetry was looked for, except any that an order of spins or orbitals brings, so the crystal may be unstable against one.", "The hull is built from a list of measured and predicted phases of these elements, in the same method. Most of those were relaxed by a learned potential and then loosely by DFT, which in a few left the potential's cell as it was.", "In our tests the cohesive energies of 22 transition metals missed by 0.4 eV per atom on average, and a compound carries its elements' errors in proportion.", "The states at the Fermi level are averaged over about 0.1 eV.", "The formation energy is relative to hcp Y (ferromagnetic in r²SCAN, unlike the real metal; the moments lower that metal by about 40 meV per Y atom), ω-Zr (lower in r²SCAN than its usual form) and diamond Ge.", "Our list of phases has no other structure of this formula, so none was compared.", "r²SCAN can give a metal moments that are too large, or that the real one lacks, and can choose the wrong order."], "structure": {"cell": {"a": 7.378, "c": 4.22}, "sites": [["Y", "4g", 0.1763, 0.6763, 0], ["Zr", "2b", 0, 0, 0.5], ["Ge", "4h", 0.375, 0.875, 0.5]], "relaxed_in": "r²SCAN", "before_relaxation": {"source": "a calculated one from the Alexandria database", "space_group": "P4/mbm", "cell": {"a": 7.445, "c": 4.151}, "sites": [["Y", "4g", 0.1701, 0.6701, 0], ["Zr", "2b", 0, 0, 0.5], ["Ge", "4h", 0.365, 0.865, 0.5]]}}, "values": {"formation_energy_eV_per_atom": -0.852, "energy_above_hull_meV_per_atom": 99, "cohesive_energy_eV_per_atom": 5.19, "band_gap_eV": 0.0, "states_at_fermi_level_per_eV_per_atom": 0.62, "unenhanced_sommerfeld_coefficient_mJ_per_K2_per_mol_of_atoms": 1.46, "density_g_per_cm3": 5.99, "volume_Å3_per_atom": 22.97, "magnetic_order": "antiferromagnetic", "kind_of_order_is_decided_in_this_method": true, "net_moment_μB_per_formula_unit": 0.0, "dimensions_of_bonding": 3, "is_polar": false, "nearest_neighbours_Å": {"Ge–Ge": 2.61, "Zr–Ge": 2.92, "Y–Ge": 2.96}, "neighbours": {"Y": "6 Ge (2 at 2.96 and 4 at 3.09 Å), 4 Zr at 3.44 Å and 1 Y at 3.68 Å", "Zr": "4 Ge at 2.92 Å and 8 Y at 3.44 Å", "Ge": "1 Ge at 2.61 Å, 2 Zr at 2.92 Å and 6 Y (2 at 2.96 and 4 at 3.09 Å)"}, "lowest_mixture_of_other_formulas": [{"formula": "Y4Ge3", "space_group": "I-43d", "share_of_atoms": 0.7, "formation_energy_eV_per_atom": -1.013, "structure_is_by_analogy": true}, {"formula": "Zr2Ge", "space_group": "I4/mcm", "share_of_atoms": 0.3, "formation_energy_eV_per_atom": -0.806, "structure_is_by_analogy": true}], "energy_above_that_mixture_meV_per_atom": 99}, "run_times": {"relaxation_and_ground_state": ["The learned potential PET-MAD, first guess at the structure, which DFT may not use (10 atoms): 9 s on 4 vCPUs (AMD EPYC).", "r²SCAN single point, 10 runs (10 atoms): from 17 s (54 k-points, spin-polarised) to 62 s (160 k-points, spin-polarised, light settings) on 4 vCPUs (Intel Xeon), summing to 5.2 min.", "r²SCAN single point, 12 runs (spin-polarised): from 12 s (20 atoms, 96 k-points, light settings) to 80 s (20 atoms, 80 k-points, light settings) on 16 vCPUs, summing to 6.3 min.", "r²SCAN relaxation, 3 runs (spin-polarised): from 14 s (10 atoms, 160 k-points, 4 steps) to 2.2 min (20 atoms, 192 k-points, 12 steps) on 16 vCPUs (AMD EPYC), summing to 2.7 min.", "r²SCAN single point with band energies (20 atoms, 192 k-points, bands at 78 k-points, spin-polarised): 36 s on 16 vCPUs (AMD EPYC).", "Together these used 2.9 vCPU-hours."]}}